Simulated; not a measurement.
{"formula": "CaCo2AsN", "space_group": "Cmcm", "property": "magnetocrystalline anisotropy and orbital moments", "method": {"name": "r²SCAN with spin–orbit coupling, in the projected form, by second variation, summed by tetrahedra, without the spins' canting", "program": "dft", "known_error": "On 20 ferromagnetic metals in our tests, given their measured structures and orders, it had the measured easy direction for 16 and the anisotropy constant within a factor of two for 10, but another order can reverse its sign. r²SCAN has no unique form for spins that can tilt. On 60 random magnets with small cells, in the DFT code but with smearing, older PAW data and coarser k-meshes, the spin–orbit part in its multicollinear form, which we trust less, differed from the projected form's by a median of 21%, and had the other sign for 6."}, "notes": ["In the calculated order, spins are opposed in all of the Co–Co pairs at 2.72 Å and in none at 2.78 Å. The real crystal's pattern can be another.", "The anisotropy is for 0 K, and includes the dipolar energy. We haven't tested the orbital moments against measurements.", "The remaining notes are on the crystal's structure and ground state.", "r²SCAN can give a metal moments that are too large, or that the real one lacks, and can choose the wrong order."], "caution": "Some of these results are doubtful; see the notes after them.", "structure": {"cell": {"a": 3.655, "b": 10.924, "c": 6.816}, "sites": [["Ca", "4c", 0, 0.4594, 0.25], ["Co", "8f", 0, 0.1593, 0.0507], ["As", "4c", 0, 0.7328, 0.25], ["N", "4a", 0, 0, 0]], "relaxed_in": "r²SCAN", "starting_structure": "a calculated one, made by putting other elements into a structure from the Materials Project or the Crystallography Open Database and relaxing it with the learned potential PET-OMat"}, "values": {"anisotropy_constant_MJ_per_m3": 0.0041, "anisotropy_energy_meV_per_magnetic_atom": 0.0009, "hard_axis": "b", "direction_is_clear_of_the_k_point_error": false, "orbital_moments_μB": {"spins along c": {"Co": 0.069}, "spins along a": {"Co": 0.07}}}, "ground_state": {"method": "r²SCAN", "program": "dft", "energy_above_hull_meV_per_atom": 0, "magnetic_order": "antiferromagnetic"}, "notes_on_the_results": {"notes": ["Spin–orbit coupling is added to the collinear state by second variation. In r²SCAN the spin moments within atomic spheres are Co ±1.27 μB.", "The easiest direction comes out as c. Spins along a cost 0.0009 meV per magnetic atom more, and along b, the hardest, 0.1232. The barrier between the first two is K = 0.004 MJ/m³, to within about 0.031 from the k-points and how they are summed. K is too near its error, so which direction is easier isn't settled.", "In meV per magnetic atom, the energy along a less that along c is made of +0.0270 from spin–orbit coupling in second variation with smearing, −0.0092 from removing the smearing and −0.0169 from the dipolar fields between the atoms (without a sample's shape). Half the change in each element's spin–orbit energy is Ca +0.0008, Co +0.0630, As −0.0345, N −0.0008. That splits what two elements cause together equally between them, and would add up to the first part if second order were exact.", "Orbital moments are means over a site's atoms, projected on orthogonalised (Löwdin) atomic orbitals, in second variation, and positive where parallel to the atom's spin.", "The elements' parts nearly cancel, so second variation may be far off a self-consistent result.", "The dipolar part is summed over the spin density of the run without spin–orbit coupling. It leaves out each atom's field on itself, taking an atom to be all the points that lie nearest to it. With touching spheres as the atoms, it would be −0.0159 meV per magnetic atom, in place of −0.0169.", "In its projected form, r²SCAN sees the spin density only along the direction that is being tested, so a tilt of the spins away from that direction has no exchange field. Symmetry lets the spins cant when they lie along some of these directions. The projected form leaves out the energy of that canting, which can exceed the whole anisotropy, and reverse its sign.", "The finest k-mesh has 1,296 points. The directions' energies are summed on it by tetrahedra, which have no smearing but converge more slowly with the k-mesh. The density, the spin and orbital moments and the elements' shares have a Gaussian smearing of 0.1 eV. The PAW data and the cutoff, of 561 eV, are the defaults of the DFT code."]}, "run_times": {"this_property": ["r²SCAN single point (20 atoms, 162 k-points, spin-polarised): 24 s on 8 vCPUs (Intel Xeon).", "NumPy and SciPy, dipolar sum over the spin density: 4 s on 8 vCPUs (Intel Xeon).", "r²SCAN single point with force-theorem magnetic anisotropy, continued from the converged state (20 atoms, 162 k-points, 1,296-point k-mesh for the non-self-consistent bands, spin-polarised): 6.8 min on 8 vCPUs (Intel Xeon).", "Together these used 58 vCPU-minutes."]}}